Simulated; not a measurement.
{"formula": "Y3InS6", "space_group": "Cmc2_1", "property": "orbital make-up of the electronic states", "method": {"name": "r²SCAN, with Löwdin's projections of the states", "program": "our DFT code", "known_error": "In our tests on 61 crystals, our DFT code and VASP agreed within 0.05 eV on a centre and 1 point on a share nine times in ten, but another choice of orbitals often changes a share by 10 to 60% of itself, and typically moves a centre by 0.1 eV, or by 0.3 for an early metal's d and 0.7 for a metal's p."}, "notes": ["Our DFT code projects the states on free atoms' orbitals, made orthogonal by Löwdin's method, and our own script averages over energy, so counts and shares are approximate.", "A shell's centre is the mean energy of the middle 80% of its filled states, over all its element's atoms, and its marks are the means around their 10% and 90% points. Its count includes its share of the bonds, so a formally empty shell has one too.", "Energies are from the valence-band top, and states are counted down to −17 eV. A shell may have gaps between its marks, so its centre is a mean and needn't be a level. Weight in a distant band can pull a mark far out, and the centre too.", "The shares of the highest filled and the lowest empty state are means over any states that are degenerate with them. Those within 0.3 eV can differ, since a flatter band nearby can outweigh that state.", "The rest of the states lies in shells that aren't named, such as most elements' outer s, or in no orbital, as between the atoms. Most metals' empty p shells aren't projected on, so their neighbours' counts and shares take in part of that weight.", "The d shell of Y is wide enough to take in part of the neighbours' states, so its weight in the filled states can be too high.", "These states are calculated without spin–orbit coupling, which would split In 5p.", "The remaining notes are on the crystal's structure and ground state.", "The gap in r²SCAN is typically 20 to 30% too narrow, by our tests."], "structure": {"cell": {"a": 10.72, "b": 13.388, "c": 6.594}, "sites": [["Y", "4a", 0, 0.096, 0], ["Y", "8b", 0.1865, 0.4009, 0.0863], ["In", "4a", 0, 0.2986, 0.6129], ["S", "4a", 0, 0.2806, 0.2464], ["S", "4a", 0, 0.466, 0.7821], ["S", "8b", 0.1627, 0.031, 0.2912], ["S", "8b", 0.1719, 0.2279, 0.8167]], "relaxed_in": "r²SCAN", "starting_structure": "a calculated one from the Alexandria database"}, "values": {"filled_shells": {"Y 4d": {"electrons_per_atom": 1.7, "centre_eV": null, "lower_mark_eV": null, "upper_mark_eV": -0.9}, "In 5s": {"electrons_per_atom": 0.9, "centre_eV": -6.38, "lower_mark_eV": -12.6, "upper_mark_eV": -3.6}, "In 5p": {"electrons_per_atom": 1.5, "centre_eV": null, "lower_mark_eV": null, "upper_mark_eV": -1.5}, "S 3p": {"electrons_per_atom": 4.8, "centre_eV": -1.98, "lower_mark_eV": -3.7, "upper_mark_eV": -0.6}}, "shares_within_0.3_eV_of_the_valence_band_top_percent": {"S 3p": 92, "Y 4d": 6, "the rest": 2}, "shares_within_0.3_eV_of_the_conduction_band_bottom_percent": {"Y 4d": 57, "In 5s": 16, "S 3p": 13, "In 5p": 4, "the rest": 10}, "shares_of_the_highest_filled_state_percent": {"S 3p": 93, "Y 4d": 5, "the rest": 2}, "shares_of_the_lowest_empty_state_percent": {"Y 4d": 54, "In 5s": 20, "S 3p": 12, "In 5p": 3, "the rest": 10}}, "ground_state": {"method": "r²SCAN", "program": "our DFT code", "energy_above_hull_meV_per_atom": 13, "magnetic_order": "none"}, "notes_on_the_results": {"notes": ["Part of Y 4d lies far down, among the s bands, which pull its lower mark down to −11.5 eV, and can pull its centre too, which comes out at −3.25 eV, so neither is given as a value.", "Part of In 5p lies far down, among the s bands, which pull its lower mark down to −12.1 eV, and can pull its centre too, which comes out at −5.68 eV, so neither is given as a value."]}, "run_times": {"this_property": ["Our DFT code, r²SCAN single point with density of states (20 atoms, 36 k-points, 441-point k-mesh for the density of states): 62 s on 16 vCPUs (AMD EPYC)."]}}